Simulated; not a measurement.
{"material": "P-3m1 Ca(OH)₂(0001) on Im-3m W(110)", "what": "A dielectric film's permittivity, and the inverse capacitance of its ideal interface, calculated in r²SCAN+rVV10", "check_against_measurements": "The interface capacitance from this method failed its check against measurements, so it is only an ideal, abrupt interface's and shouldn't be taken for a real device's. On six measured capacitors it did worse than guessing, being about 60 m²/F too low for two of amorphous Al₂O₃, for which sapphire stood in, and from 7 too low to 9 too high for the others. The permittivities were far better than guessing, but also missed the bars that were set beforehand: the static one through a few crystals with soft modes, and the electronic one narrowly.", "cell": {"method": "Both lattices are from r²SCAN+rVV10 in VASP, and the electrode is strained to fit the film. This is the pair's smallest fit, whose faces needn't be those that would grow. The learned potential PET-MAD, with D3's dispersion, relaxed 32 placings and chose the endings and how the two lie. r²SCAN+rVV10 in our DFT code then relaxed the stack to 0.01 eV/Å, within any symmetry that it nearly had, and with the electrode's last 3 Å held where that potential left it. The DFT runs have no spin. It wasn't searched for unstable modes, and nothing tests whether the two would react.", "film": {"bulk_lattice_lengths_A": [3.573, 3.573, 4.729], "atoms": 125, "thickness_between_outer_atoms_A": 23.2, "plane_at_the_interface_before_relaxing": "5 H"}, "electrode": {"bulk_lattice_lengths_A": [3.159, 3.159, 3.159], "atoms": 40, "thickness_between_outer_atoms_A": 9.2, "plane_at_the_interface_before_relaxing": "8 W", "strain_in_the_plane": "−0.0% and −2.1%"}, "shortest_distance_across": "2.15 Å, from the electrode's W to the film's O"}, "definitions": "The permittivity is along the film's normal. For a film of thickness t, 1/C per area is t/(ε ε₀) plus this one interface's inverse capacitance, and a capacitor's other interface adds its own. t counts from where the film would begin if all its atoms had the density of its middle, and each Å by which that plane is moved into the film adds 11.29/ε m²/F. A negative value only means that the film acts thinner than t. The added oxide thickness is the same quantity in Å of SiO₂. The electrode's imperfect screening is included. A small part of that, the Fermi level's rise within its bands, was worked out from its levels outside the program. Here t counts from 1.49 Å above the electrode's highest atom. Our DFT code's own output counts t from the input's dielectric_boundary, midway between the two sides, and lacks that small part, so it prints another value.", "with_relaxed_ions": {"method": "r²SCAN+rVV10, on 5×3 k-points with 0.15 eV of Gaussian smearing. A charged sheet over the film draws in 3×10¹² electrons per cm², and the values come from a straight line through the potential's change in the film. The ions relax in its field, at 0 K, with the film free along its normal and in shear but clamped in its plane. Constant forces cancel those that the first relaxation left.", "program": "Our DFT code (PAW, 500 eV)", "known_error": "The permittivity was a median of 4% from measurements at room temperature, on 39 crystals, but four of the five measured above 30 came out 18 to 110% too high. The inverse capacitance failed its check, and in trials on about 40 stacks a thicker film, a tighter relaxation or an electrode's finer k-mesh moved it by up to 0.8 m²/F, but for one that then fell into another structure.", "errors_from_the_lines_bend_and_any_leak_alone": {"permittivity": 0.02, "inverse_capacitance_m2_per_F": 0.2}, "static_permittivity": 4.32, "inverse_interface_capacitance_m2_per_F": -3.0, "added_oxide_thickness_A": -1.0}, "with_frozen_ions": {"method": "r²SCAN+rVV10, on 5×3 k-points with 0.15 eV of Gaussian smearing. A charged sheet over the film draws in 3×10¹² electrons per cm², and the values come from a straight line through the potential's change in the film. The ions are frozen.", "program": "Our DFT code (PAW, 500 eV)", "known_error": "The permittivity was 5% too high on average, against 36 measured crystals. This inverse capacitance wasn't compared with measurements. A k-mesh twice as fine moved it by up to 0.3 m²/F on ten electrodes. VASP repeated it within 0.5 on five of the six stacks that had a value in both codes.", "errors_from_the_lines_bend_and_any_leak_alone": {"permittivity": 0.003, "inverse_capacitance_m2_per_F": 0.06}, "electronic_permittivity": 2.49, "inverse_interface_capacitance_m2_per_F": -0.3, "added_oxide_thickness_A": -0.1}, "bulk_crystal": {"method": "The dielectric response of the film's bulk crystal in r²SCAN+rVV10, along the film's normal, at 0 K and in a fixed cell", "program": "our DFT code", "known_error": "Against measurements, the electronic value was 5% too high on average (41 crystals). The static one was a median of 5% off (43), but up to 60% too high where a mode is soft, and over three times too high in rutile.", "warnings": ["Some of these results are doubtful; see the notes after them."], "pressure_at_this_lattice_GPa": 0.1, "static_permittivity": 4.34, "electronic_permittivity": 2.49, "notes_on_the_results": {"warnings": ["The static dielectric tensor may be off by 0.2% because a polar mode is soft. Rerun with .accuracy('high') and without any SCF tolerance, then compare the two tensors."]}}, "structure": {"about": "As relaxed above. The first 125 atoms are the film's.", "cell_in_the_plane_A": [[0.0, 6.188], [-8.932, -3.094]], "symbols": "H O Ca O H H O Ca O H H O Ca O H H O Ca O H H O Ca O H H O Ca O H H O Ca O H H O Ca O H H O Ca O H H O Ca O H H O Ca O H H O Ca O H H O Ca O H H O Ca O H H O Ca O H H O Ca O H H O Ca O H H O Ca O H H O Ca O H H O Ca O H H O Ca O H H O Ca O H H O Ca O H H O Ca O H H O Ca O H W W W W W W W W W W W W W W W W W W W W W W W W W W W W W W W W W W W W W W W W", "positions_A": "-5.97 0.68 40.17; -5.97 0.68 39.21; -7.76 -0.36 38.08; -7.76 1.71 36.93; -7.76 1.70 35.97; -5.97 0.68 35.42; -5.97 0.68 34.46; -7.76 -0.35 33.32; -7.76 1.71 32.17; -7.77 1.71 31.21; -5.98 0.69 30.67; -5.96 0.69 29.70; -7.75 -0.35 28.56; -7.75 1.72 27.42; -7.80 1.71 26.46; -6.00 0.71 25.91; -5.95 0.70 24.95; -7.74 -0.34 23.81; -7.73 1.72 22.67; -7.87 1.74 21.72; -6.14 0.79 21.22; -5.96 0.74 20.27; -7.71 -0.32 19.03; -7.74 1.75 18.02; -8.02 1.76 17.08; -2.40 0.68 40.17; -2.40 0.68 39.21; -4.19 -0.36 38.08; -4.19 1.71 36.93; -4.19 1.70 35.97; -2.39 0.68 35.42; -2.40 0.68 34.46; -4.18 -0.35 33.32; -4.18 1.71 32.17; -4.19 1.70 31.21; -2.39 0.70 30.67; -2.39 0.69 29.70; -4.17 -0.35 28.57; -4.17 1.71 27.41; -4.20 1.69 26.45; -2.37 0.76 25.91; -2.37 0.71 24.94; -4.16 -0.34 23.82; -4.16 1.72 22.65; -4.28 1.66 21.70; -2.32 0.90 21.09; -2.35 0.75 20.14; -4.22 -0.28 19.20; -4.14 1.65 17.98; -4.29 1.67 17.01; -4.19 3.77 40.17; -4.19 3.77 39.21; -5.97 2.74 38.08; -5.97 -1.39 36.94; -5.97 -1.38 35.97; -4.19 3.77 35.42; -4.18 3.77 34.46; -5.97 2.74 33.31; -5.97 -1.38 32.17; -5.96 -1.38 31.21; -4.17 3.76 30.66; -4.17 3.78 29.70; -5.96 2.75 28.55; -5.96 -1.38 27.42; -5.92 -1.36 26.46; -4.12 3.74 25.90; -4.15 3.78 24.94; -5.94 2.76 23.80; -5.96 -1.37 22.68; -5.85 -1.32 21.72; -3.91 3.68 21.08; -4.05 3.79 20.13; -5.93 2.77 19.01; -5.89 -1.33 18.03; -5.59 -1.30 17.10; -7.76 -2.42 40.17; -7.76 -2.42 39.21; -9.55 2.74 38.08; -9.55 -1.39 36.93; -0.61 1.71 35.97; -7.75 -2.42 35.42; -7.76 -2.42 34.46; -0.61 -0.35 33.32; -0.61 1.71 32.17; -0.60 1.70 31.21; -7.73 -2.41 30.66; -7.75 -2.41 29.70; -0.60 -0.35 28.56; -0.60 1.72 27.42; -0.56 1.69 26.45; -7.68 -2.41 25.91; -7.73 -2.40 24.95; -0.59 -0.34 23.82; -0.59 1.72 22.65; -9.36 -1.43 21.70; -7.53 -2.37 21.21; -7.69 -2.37 20.26; -9.43 -3.38 19.15; -0.56 1.67 17.97; -9.34 -1.41 17.01; -9.55 0.67 40.17; -9.55 0.68 39.21; -2.40 2.74 38.08; -2.40 4.80 36.94; -2.40 4.80 35.97; -0.62 3.77 35.42; -0.61 3.77 34.46; -2.40 2.74 33.31; -2.40 4.80 32.17; -2.40 4.82 31.21; -0.62 3.77 30.66; -0.60 3.78 29.70; -2.39 2.75 28.55; -2.39 4.81 27.42; -2.39 4.86 26.46; -0.65 3.75 25.90; -0.60 3.78 24.94; -2.37 2.76 23.77; -2.37 4.83 22.65; -2.37 4.97 21.70; -0.83 3.69 21.07; -0.66 3.80 20.13; -2.35 2.79 18.83; -2.33 5.04 17.32; -2.38 6.01 17.26; -2.31 4.83 6.00; -2.31 3.28 8.18; -2.31 4.83 10.44; -2.31 3.28 12.69; -2.31 4.83 15.18; -0.08 3.28 6.00; -0.08 1.73 8.18; -0.08 3.28 10.43; -0.08 1.73 12.69; -0.08 3.28 14.85; -4.55 3.28 6.00; -4.54 1.73 8.18; -4.54 3.28 10.43; -4.54 1.73 12.69; -4.54 3.28 14.85; -2.31 1.73 6.00; -2.31 0.19 8.18; -2.31 1.73 10.44; -2.31 0.18 12.69; -2.31 1.74 14.86; -0.08 0.19 6.00; -0.08 4.83 8.18; -0.08 0.19 10.43; -0.10 4.83 12.70; -0.08 0.20 14.84; -6.78 1.73 6.00; -6.78 0.19 8.18; -6.78 1.73 10.43; -6.78 0.19 12.68; -6.78 1.73 14.87; -4.55 0.19 6.00; -4.54 -1.36 8.18; -4.54 0.19 10.43; -4.52 -1.36 12.70; -4.55 0.20 14.84; -6.78 -1.36 6.00; -6.78 3.28 8.18; -6.77 -1.36 10.43; -6.78 3.28 12.68; -6.78 -1.36 14.87"}, "run_times": ["structure search with the learned potential PET-MAD and D3 (165 atoms): 406 s on 16 vCPUs (AMD EPYC).", "r²SCAN+rVV10 relaxation of the stack in our DFT code (165 atoms): 675 s on 32 vCPUs (AMD EPYC).", "r²SCAN+rVV10 gating of the stack with frozen ions in our DFT code (165 atoms): 1,488 s on 16 vCPUs (Intel Xeon).", "r²SCAN+rVV10 gating of the stack with relaxed ions in our DFT code (165 atoms): 2,199 s on 32 vCPUs (AMD EPYC).", "r²SCAN+rVV10 dielectric response of the bulk crystal in our DFT code (5 atoms): 19 s on 16 vCPUs (AMD EPYC)."]}